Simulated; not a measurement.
{"formula": "BaZrO3", "space_group": "Pm-3m", "property": "relaxed structure and ground state", "method": {"name": "r²SCAN+rVV10", "program": "dft", "in_general": "The crystal is relaxed with density functional theory in a plane-wave PAW code, using r²SCAN+rVV10, with spin. That is r²SCAN, a meta-GGA functional, with the nonlocal rVV10 term for dispersion forces. DFT starts from a learned potential's guess (PET-MAD or PET-OMat) where that lies near the starting structure, and from the starting structure too where the guess goes far. A few collinear magnetic orders are tried wherever a moment survives, and the relaxation keeps the starting symmetry unless such an order lowers it. All this is at 0 K, for perfectly ordered crystals, without zero-point energy, spin–orbit coupling or a Hubbard U."}, "structure": {"cell": {"a": 4.193}, "sites": [["Ba", "1a", 0, 0, 0], ["Zr", "1b", 0.5, 0.5, 0.5], ["O", "3c", 0, 0.5, 0.5]], "relaxed_in": "r²SCAN+rVV10", "starting_structure": "a measured one from the Crystallography Open Database", "before_relaxation": {"space_group": "Pm-3m", "cell": {"a": 4.191}, "sites": [["Ba", "1a", 0, 0, 0], ["Zr", "1b", 0.5, 0.5, 0.5], ["O", "3c", 0, 0.5, 0.5]]}}, "values": {"volume_Å3_per_atom": 14.75, "density_g_per_cm3": 6.23, "formation_energy_eV_per_atom": -3.666, "cohesive_energy_eV_per_atom": 7.02, "band_gap_eV": 3.74, "least_direct_gap_eV": 3.95, "magnetic_order": "none"}, "measured": ["Measured at an unlisted temperature: a = 4.191 Å (Levin et al., Journal of Solid State Chemistry 175, 170, 2003; COD 1532743). The relaxed volume is 0.1% larger."], "notes_on_the_results": {"notes": ["Relaxed BaZrO₃: space group Pm-3m, 5 atoms in the primitive cell, 14.75 Å³ per atom, 6.23 g/cm³", "Neighbours: Ba has 12 O at 2.97 Å [BaO₁₂ cuboctahedron]. Zr has 6 O at 2.10 Å [ZrO₆ octahedron]. O has 2 Zr at 2.10 Å (180° apart) and 4 Ba at 2.97 Å. The shortest Ba–Zr distance is 3.63 Å.", "Formation energy: −3.666 eV per atom, from bcc Ba (space group Im-3m), ω-Zr (space group P6/mmm, lower in r²SCAN+rVV10 than its usual form) and O₂ molecules.", "Magnetism: no moments survive from a start with parallel spins.", "Band gap (r²SCAN+rVV10): 3.74 eV, indirect, from R to Γ. The least direct gap is 3.95 eV, at Γ."]}, "run_times": {"this_calculation": ["r²SCAN+rVV10 single point, 2 runs (5 atoms): 6 s (128 k-points, spin-polarised) and 11 s (500 k-points) on 4 vCPUs (Intel Xeon).", "r²SCAN+rVV10 relaxation (5 atoms, 128 k-points, 4 steps): 7 s on 4 vCPUs (Intel Xeon).", "r²SCAN+rVV10 single point with band energies, 2 runs (5 atoms, 128 k-points): 2 s (bands at 4 k-points) and 12 s (bands at 49 k-points) on 4 vCPUs (Intel Xeon).", "Together these used 2.5 vCPU-minutes."]}}